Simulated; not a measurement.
{"step": "CH2OH* → CHOH* + H*", "face": "C49-TiSi₂(021)", "about": "Part of a network of reactions for the thermal atomic layer deposition of TiSi2 on itself. The slab was cut from the crystal at rev-vdW-DF2's lattice (a = 3.537, b = 13.585, c = 3.572 Å), and is 8.6 Å thick, with its lowest 56% of atoms held and Si outermost. In rev-vdW-DF2 it had the lowest surface energy, by only 0.1%, of 34 endings of 9 low-index faces that aren't polar, each in its smallest cell, at chemical potentials midway between those of the film's equilibria with its two neighbouring solids. In rev-vdW-DF2's tests of this slab with Cl, CO and an adatom, a finer k-mesh than the energies' moved an energy of adsorption by up to 0.010 eV (0.7%), a wider cell (where the site was the same) by 0.01 eV (0.8%), and more held layers by 0.04 eV (3.3%), where the percentages are of those energies' mean size. By rev-vdW-DF2's static energies this ending would take up more Si even at the film's Si-poor limit, so a lone fragment here binds to a face that would probably be partly covered. The solid TiSi2 of a cycle's reactions is the usual form, against which this one's static energy is -0.015 eV an atom in rev-vdW-DF2. The film is taken to be this form of the crystal, though it may grow in another, or be amorphous.", "method": "Plane-wave PAW DFT in our DFT code. rev-vdW-DF2 made the structures and vibrations, from starts that learned potentials proposed, and r²SCAN+rVV10, optB88-vdW and RPBE are single points on those structures. optB88-vdW is close kin to rev-vdW-DF2, so their agreement shows little, and RPBE has no dispersion, so it binds large fragments too weakly. A star marks what is adsorbed. Each fragment is alone in its cell on a clean face, where a film that grows is crowded and rough. Energies are electronic, with no zero-point energy unless they say so. The slab is Ti30Si60, with its lowest 50 atoms held, in a cell of 1.36 nm² by 25 Å, with a dipole correction. Its k-mesh is 2×2 shifted for structures and 3×3 for energies, which are extrapolated from a Gaussian smearing of 0.2 eV. Each energy had a search for lower electronic states. rev-vdW-DF2's also tested for a magnet, and the other methods have spin only where it found one. Wavenumbers are with the slab held still, so by the reduced mass the stretch of a bond to one of its atoms is too low, by up to about half where that atom is much the lighter. Reactants and products are each at their lowest found, and apart, from runs that aren't among those timed here. Atoms count as bonded within 1.22 times the sum of their covalent radii plus 0.1 Å, and hollows of different stacking aren't told apart.", "search": "The learned potential PET-MAD began 18 scans and 40 guesses with the bonds half made, and refined the lowest, which it also tried at 24 other places. Another learned potential climbed from 32 copies of the lowest tops. DFT tried 3 of the lowest paths, and a lower one may exist. Moves between sites and conformers are taken to be faster than the step. One calculator jumped between all these structures, which is the likely cause of any warning on its trajectory's energy.", "known_errors": ["Against 15 barriers of small molecules on Ru, Rh, Ir and NiAl, derived from measurements (three are those of functionals that match molecular beams, one of them RPBE), the mean absolute error was 0.41 eV (46% of the mean size) in rev-vdW-DF2, 0.50 (55%) in r²SCAN+rVV10, 0.35 (39%) in optB88-vdW and 0.16 (18%) in RPBE. On average rev-vdW-DF2 put the 7 from the gas 0.56 eV (77%) too low, the 5 splittings on the surface 0.29 eV (31%) too low and the 3 recombinations 0.28 eV (22%) too high. In rev-vdW-DF2, 29 differences between them of over 0.2 eV (0.87 on average) were 58% off, and 86% had the right sign. So rev-vdW-DF2 missed our pass mark (0.2 eV and 25%, with differences under 50% off and 85% right in sign). RPBE met it. Trends between faces are barely tested. No measured case had a halogen, a precursor or a large ligand, or was on Mo or a silicide.", "A random 162 steps were searched again on PET-MAD alone, about three times as hard and from another seed. In rev-vdW-DF2 its top was over 0.1 eV lower (about 14% of a typical barrier) in 24, and that much higher in 11. Only 10 of the lower ones were converged saddles that lead to the products, and those were at most 0.5 eV lower.", "As a test of the program alone, VASP made r²SCAN+rVV10 single points on the same structures for 1099 steps of smaller fragments without spin. Its barriers differed from our DFT code's by a mean 0.004 eV (0.6% of their mean size), and by at most 0.03."], "outcome": "The top is a saddle that was converged on DFT's forces, with a negative curvature along its mode. DFT relaxations from its two sides gave the structures before and after it. Those could stop at 0.05 eV/Å, so either may be a shelf and no true minimum.", "top_above_the_reactants_eV": {"rev-vdW-DF2": 1.01, "r²SCAN+rVV10": 1.11, "optB88-vdW": 1.07, "RPBE": 1.17, "range": "0.16 eV, 15% of their mean size (0.10 eV without RPBE)"}, "reaction_energy_eV": {"rev-vdW-DF2": 0.61, "r²SCAN+rVV10": 0.65, "optB88-vdW": 0.62, "RPBE": 0.77, "range": "0.16 eV, 24% of their mean size (0.04 eV without RPBE)", "signs": "agree"}, "rates": {"about": "By transition-state theory, at kT/h over the highest in free energy of the top and the two sides, with no tunnelling, diffusion or count of equivalent paths. Where two fragments meet, a constant is per site, and is to be multiplied by both coverages. The adsorbate's atoms vibrate harmonically on a rigid slab, with imaginary modes and those under 50 cm⁻¹ raised to that, which understates the entropy of what is loosely bound.", "°C": [200, 300, 400], "forward": {"rev-vdW-DF2_zero_point_change_to_the_top_eV": -0.18, "rev-vdW-DF2_prefactor_over_the_top_at_300_°C_per_s": "3.1e+12", "log10_rate_constant_per_s": {"rev-vdW-DF2": [3.5, 5.1, 6.3], "r²SCAN+rVV10": [2.5, 4.3, 5.5], "optB88-vdW": [3.0, 4.7, 5.9], "RPBE": [1.8, 3.7, 5.1], "range": [1.7, 1.4, 1.2], "range_without_RPBE": [1.0, 0.8, 0.8]}}, "backward": {"rev-vdW-DF2_zero_point_change_to_the_top_eV": -0.02, "rev-vdW-DF2_prefactor_over_the_top_at_300_°C_per_s": "6.1e+12", "log10_rate_constant_per_s": {"rev-vdW-DF2": [8.7, 9.5, 10.0], "r²SCAN+rVV10": [8.1, 8.9, 9.5], "optB88-vdW": [8.2, 9.0, 9.6], "RPBE": [8.7, 9.4, 9.9], "range": [0.6, 0.6, 0.5], "range_without_RPBE": [0.6, 0.6, 0.5]}}}, "in_rev-vdW-DF2": {"apart": {"CH2OH*": "C to 1 Si; O to 1 Ti", "CHOH*": "C to 1 Si and 1 Ti; O to 1 Ti", "H*": "H to 1 Si"}, "along_the_path": {"before": {"eV_against_the_top_on_the_structures_mesh": -0.45, "parting_C1–H3_Å": 1.13, "bonded": "C to 1 Si; O to 1 Ti"}, "top": {"eV_against_the_top_on_the_structures_mesh": 0.0, "parting_C1–H3_Å": 1.6, "bonded": "C to 1 Si and 1 Ti; H to 1 Si and 1 Ti; O to 1 Ti"}, "after": {"eV_against_the_top_on_the_structures_mesh": -0.33, "parting_C1–H3_Å": 2.53, "bonded": "C to 1 Si and 1 Ti; H to 1 Si; O to 1 Ti"}}, "at_the_top": {"bonds_to_the_slab_Å": {"C1–Si(s)": [1.89], "C1–Ti(s)": [2.37], "H3–Ti(s)": [1.87], "H3–Si(s)": [1.9], "O4–Ti(s)": [2.22]}, "own_bonds_Å": {"C1–H2": 1.1, "C1–O4": 1.45, "O4–H5": 0.99}, "bader_charge_e": -1.16, "bader_charges_e": {"C1": -0.45, "H2": 0.05, "H3": -0.2, "O4": -1.1, "H5": 0.54}, "work_function_eV": {"clean": 4.95, "with_it": 4.66}, "d_band_centre_of_the_bonded_atoms_when_clean_eV": 1.01, "largest_move_of_a_slab_atom_Å": 0.44, "wavenumbers_cm-1": "1002i 184 247 317 388 527 580 786 895 996 1111 1239 1445 2968 3278", "structure_Å": "C1 0.00 0.00 0.92; H2 0.41 -0.28 1.91; H3 -0.26 -1.53 0.50; O4 -1.38 0.42 1.03; H5 -1.99 -0.33 1.26; Ti(s) 0.73 -1.12 -1.04; Si(s) 0.91 1.43 0.07; Si(s) -0.98 -3.06 -0.35; Ti(s) -1.98 1.16 -0.97"}}, "run_times": ["a search for a fragment's poses with the learned potential PET-MAD (95 atoms): 357 s on 16 vCPUs (Intel Xeon).", "a search for a step's saddles with the learned potential PET-MAD (95 atoms): 2,158 s on 16 vCPUs (Intel Xeon).", "rev-vdW-DF2 search for a saddle and its ends in our DFT code, with the learned potential PET-MAD choosing the steps (95 atoms): 608 s on 16 vCPUs (AMD EPYC).", "rev-vdW-DF2 relaxation of a slab in our DFT code (90 atoms): 52 s on 16 vCPUs (Intel Xeon).", "rev-vdW-DF2 single point on a slab in our DFT code, with a search for lower electronic states, 3 runs (90 to 95 atoms): 31 to 283 s each on 16 vCPUs (AMD EPYC, Intel Xeon).", "r²SCAN+rVV10 single point on a slab in our DFT code, with a search for lower electronic states, 2 runs (90 to 95 atoms): 119 to 413 s each on 16 vCPUs (AMD EPYC, Intel Xeon).", "optB88-vdW single point on a slab in our DFT code, with a search for lower electronic states, 2 runs (90 to 95 atoms): 33 to 63 s each on 16 vCPUs (AMD EPYC).", "RPBE single point on a slab in our DFT code, with a search for lower electronic states, 2 runs (90 to 95 atoms): 44 to 143 s each on 16 vCPUs (AMD EPYC, Intel Xeon).", "searches for saddles and their ends with a learned potential, and not DFT (95 atoms): 25 s on one shared H100.", "rev-vdW-DF2 force constants of an adsorbate by finite differences in our DFT code (95 atoms): 518 s on 16 vCPUs (Intel Xeon)."]}